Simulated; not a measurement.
{"fragment": "AlCl3", "formula": "AlCl3", "face": "Cu(111)", "about": "Part of a network of reactions for the thermal atomic layer deposition of Cu on itself. The slab was cut from the crystal at rev-vdW-DF2's lattice (a = 3.608 Å), and is 6.2 Å thick, with its lowest 50% of atoms held. In rev-vdW-DF2's tests of this slab with Cl, CO and an adatom, a finer k-mesh than the energies' moved an energy of adsorption by up to 0.02 eV (1.4%), a wider cell (where the site was the same) by 0.03 eV (2.2%), and more held layers by 0.04 eV (3.0%), where the percentages are of those energies' mean size.", "method": "Plane-wave PAW DFT. rev-vdW-DF2 made the structures and vibrations, from starts that learned potentials proposed, and r²SCAN+rVV10, optB88-vdW and RPBE are single points on those structures. optB88-vdW is close kin to rev-vdW-DF2, so their agreement shows little, and RPBE has no dispersion, so it binds large fragments too weakly. A star marks what is adsorbed. Each fragment is alone in its cell on a clean face, where a film that grows is crowded and rough. Energies are electronic, with no zero-point energy unless they say so. The slab is Cu64, with its lowest 32 atoms held, in a cell of 0.90 nm² by 22.5 Å, with a dipole correction. Its k-mesh is 2×2 shifted for structures and 4×4 shifted for energies, which are extrapolated from a Gaussian smearing of 0.2 eV. Each energy had a search for lower electronic states. rev-vdW-DF2's also tested for a magnet, and the other methods have spin only where it found one. Free molecules and solids were relaxed in rev-vdW-DF2 too, in cells and meshes of their own, and each method has one cutoff for them and the slab. Atoms count as bonded within 1.22 times the sum of their covalent radii plus 0.1 Å, and hollows of different stacking aren't told apart. Wavenumbers are with the slab held still, so by the reduced mass the stretch of a bond to one of its atoms is too low, by up to about half where that atom is much the lighter.", "search": "The learned potential PET-MAD relaxed 112 starts, which were made by bringing the free molecule down onto the face, and as that could put its centre on the slab, 48 more that were docked. It then tried 64 changes to the lowest. Another learned potential relaxed 144 more starts. DFT relaxed 5 of the proposed structures.", "known_errors": ["Against 9 binding energies of H, O and small molecules on Ru, Rh and Ir, derived from measurements, the mean absolute error was 0.33 eV (29% of the mean size) in rev-vdW-DF2, 0.49 (43%) in r²SCAN+rVV10, 0.33 (29%) in optB88-vdW and 0.29 (25%) in RPBE. In rev-vdW-DF2, all of them were too strong. RPBE's error is mostly that of NH₃ and two alkanes, which it binds too weakly or not at all. In rev-vdW-DF2, 7 differences between them of over 0.2 eV (0.61 on average) were 25% off, and 100% had the right sign. So rev-vdW-DF2 missed our pass mark (0.2 eV and 25%, with differences under 50% off and 85% right in sign). Trends between faces are barely tested. No measured case had a halogen, a precursor or a large ligand, or was on Mo or a compound.", "In all 26 whole reactions that were checked against tabulated enthalpies (of metal halides, carbonyls and RuO₄), all four methods put the way from the gaseous precursor to the film too far uphill, by a mean 1.6 to 1.9 eV a molecule (47% to 57% of the mean size). Their spread doesn't show this error, and how it's shared among the steps is unknown.", "A random 75 early fragments were searched again, about three times as hard and from another seed. In rev-vdW-DF2 that found a state over 0.1 eV lower (3% of a mean formation energy) in 6 of them, by at most 0.8 eV. The larger ones among them had had about 50 to 65 starts on PET-MAD, where later ones have 112."], "adsorption_energy_eV": {"reaction": "AlCl3(g) → AlCl3*", "rev-vdW-DF2": -1.29, "r²SCAN+rVV10": -1.68, "optB88-vdW": -1.33, "RPBE": -0.26, "range": "1.42 eV, 125% of their mean size (0.39 eV without RPBE)", "signs": "agree"}, "formation_energy_eV": {"reaction": "Al(solid) + 3 HCl(g) → AlCl3* + 1.5 H2(g)", "rev-vdW-DF2": -4.29, "r²SCAN+rVV10": -4.8, "optB88-vdW": -4.62, "RPBE": -3.15, "range": "1.65 eV, 39% of their mean size (0.51 eV without RPBE)", "signs": "agree"}, "desorption": {"about": "Whole, by detailed balance with an ideal gas, assuming that every collision sticks with no barrier, on 15 sites a nm². It may react sooner. The adsorbate's atoms vibrate harmonically on a rigid slab, with imaginary modes and those under 50 cm⁻¹ raised to that, which understates the entropy of what is loosely bound.", "°C": [200, 300, 400], "rev-vdW-DF2_zero_point_change_on_adsorbing_eV": 0.0, "free_energy_of_adsorption_at_10_Pa_eV": {"rev-vdW-DF2": [-0.1, 0.13, 0.36], "r²SCAN+rVV10": [-0.49, -0.26, -0.03], "optB88-vdW": [-0.15, 0.08, 0.31]}, "log10_rate_constant_per_s": {"rev-vdW-DF2": [2.8, 5.0, 6.5], "r²SCAN+rVV10": [-1.4, 1.5, 3.6], "optB88-vdW": [2.3, 4.5, 6.1], "range": [4.2, 3.5, 2.9]}, "unbound_at_this_structure_or_too_weakly_bound_for_a_rate_in": ["RPBE"]}, "in_rev-vdW-DF2": {"bonded": "Al to 3 Cu; Cl to 1 Cu (×2)", "bonds_to_the_slab_Å": {"Al1–Cu(s)": [2.5, 2.67, 2.69], "Cl2–Cu(s)": [2.6], "Cl3–Cu(s)": [2.61]}, "own_bonds_Å": {"Al1–Cl2": 2.2, "Al1–Cl3": 2.2, "Al1–Cl4": 2.13}, "bader_charge_e": -0.07, "bader_charges_e": {"Al1": 2.17, "Cl2": -0.73, "Cl3": -0.73, "Cl4": -0.78}, "work_function_eV": {"clean": 5.02, "with_it": 5.57}, "d_band_centre_of_the_bonded_atoms_when_clean_eV": -2.44, "largest_move_of_a_slab_atom_Å": 0.09, "wavenumbers_cm-1": "22 34 35 41 73 111 121 123 221 342 425 497", "structure_Å": "Al1 0.00 0.00 2.17; Cl2 -1.76 1.23 2.64; Cl3 1.76 1.23 2.62; Cl4 0.00 -1.86 3.21; Cu(s) -0.03 -1.15 -0.05; Cu(s) -1.32 1.06 0.08; Cu(s) 1.27 1.06 0.07"}, "run_times": ["a search for a fragment's poses with the learned potential PET-MAD (68 atoms): 752 s on 16 vCPUs (Intel Xeon).", "relaxations with a learned potential, and not DFT (68 atoms): 22 s on one shared H100.", "rev-vdW-DF2 relaxation of a slab, 6 runs (64 to 68 atoms): 33 to 249 s each on 16 vCPUs (AMD EPYC, Intel Xeon).", "rev-vdW-DF2 single point on a slab, with a search for lower electronic states, 3 runs (64 to 68 atoms): 61 to 531 s each on 16 vCPUs (AMD EPYC, Intel Xeon).", "r²SCAN+rVV10 single point on a slab, with a search for lower electronic states, 2 runs (64 to 68 atoms): 156 to 329 s each on 16 vCPUs (AMD EPYC).", "optB88-vdW single point on a slab, with a search for lower electronic states, 2 runs (64 to 68 atoms): 51 to 90 s each on 16 vCPUs (AMD EPYC).", "RPBE single point on a slab, with a search for lower electronic states, 2 runs (64 to 68 atoms): 42 to 104 s each on 16 vCPUs (AMD EPYC, Intel Xeon).", "rev-vdW-DF2 force constants of an adsorbate by finite differences in the DFT code (68 atoms): 181 s on 16 vCPUs (AMD EPYC)."]}